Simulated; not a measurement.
{"formula": "RbLiU2S5", "space_group": "I4/mcm", "property": "Bader charges", "method": {"name": "r²SCAN, with Bader's analysis of the density", "program": "our DFT code", "known_error": "In our tests on over 100 crystals, our DFT code's and VASP's mean charges of an element differed by 0.01 e in the median, and by about 0.3 e at most, in perchlorates, where our DFT code's match a calculation with all the electrons."}, "notes": ["Sites are numbered by element in the order of the structure's list, and are given only where an element's atoms differ by 0.05 e or more.", "A Bader charge is not an oxidation state: in a salt it's usually smaller, and in an alloy it also counts how the atoms share the space.", "Our own script averages the atoms' charges, and gives any maximum of the density on a bond between two like atoms of a non-metal or metalloid to those atoms.", "The values leave out spin–orbit coupling.", "The remaining notes are on the crystal's structure and ground state.", "A partly filled 5f shell has several states in r²SCAN, and a calculation can end in one that is up to 0.1 eV per atom above the lowest, with another gap and another ranking of the magnetic orders.", "The ground state's moments on uranium are the spins alone, without the orbital moments that spin–orbit coupling brings. The real moments on uranium, and their order, may be quite different, or they may vanish.", "r²SCAN puts the filled 5f levels of uranium too high and the empty ones too low, so the real gap may be much wider than r²SCAN's.", "With spin–orbit coupling a gap in r²SCAN is usually too narrow, so it needn't be nearer the real one than the gap without.", "r²SCAN can choose the wrong magnetic order, or give one to a crystal that really has none."], "caution": "The crystal's structure or ground state is in some doubt; see the notes after the results.", "values": {"mean_charges_e": {"Rb": 0.82, "Li": 0.88, "U": 2.11, "S": -1.19}, "charges_of_unlike_sites_e": {"S1": -1.13, "S2": -1.2}, "mean_basin_volumes_Å3": {"Rb": 25.9, "Li": 3.6, "U": 19.0, "S": 28.3}}, "structure": {"cell": {"a": 7.691, "c": 14.122}, "sites": [["Rb", "4a", 0, 0, 0.25], ["Li", "4b", 0, 0.5, 0.25], ["U", "8h", 0.1644, 0.6644, 0], ["S", "4c", 0, 0, 0], ["S", "16l", 0.1429, 0.6429, 0.3794]], "relaxed_in": "r²SCAN", "starting_structure": "a calculated one from the Alexandria database"}, "ground_state": {"method": "r²SCAN", "program": "our DFT code", "energy_above_hull_meV_per_atom": 8, "magnetic_order": "antiferromagnetic"}, "notes_on_the_results": {"notes": ["The remaining notes are on the crystal's structure and ground state.", "The ground state's band edges weren't searched for again with spin–orbit coupling, so its gap with that may be too wide."]}, "run_times": {"this_property": ["Our DFT code, r²SCAN single point with Bader charges (36 atoms, 63 k-points, spin-polarised): 3.0 min on 16 vCPUs (Intel Xeon)."]}}